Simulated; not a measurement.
{"formula": "SrTa2O6", "space_group": "Pnma", "property": "the gap and the moments in a hybrid functional", "method": {"name": "a hybrid functional, starting from the crystal as relaxed in r²SCAN", "program": "dft", "settings": {"hybrid": "r2SCANh"}, "run_in": "r²SCANh", "as_run": ["The DFT code calculated the crystal as relaxed in r²SCAN, with no atom moved, in r²SCANh, which has 10% exact exchange at every range, with the rest of exchange and correlation from r²SCAN."], "in_general": "Bands and any moments are made self-consistent in the hybrid from the ground state's magnetic order, with atoms held and without spin–orbit coupling. The less a crystal screens, the more exact exchange it needs. In our tests against 125 nonmagnetic solids' measured gaps, HSE06 was mostly nearer where PBE0 gave under 5 eV, which averaged 0.5 too wide. PBE0 was nearer above. Beyond 6.5 eV both fell short. The DFT code gives the levels and the moments, and our own scripts find the band edges among them."}, "notes": ["The DFT code calculated the crystal as relaxed in r²SCAN, with no atom moved, in r²SCANh, which has 10% exact exchange at every range, with the rest of exchange and correlation from r²SCAN."], "structure": {"cell": {"a": 11.044, "b": 7.638, "c": 5.625}, "sites": [["Sr", "4c", 0.0394, 0.25, 0.0378], ["Ta", "8d", 0.1426, 0.5043, 0.5354], ["O", "4c", 0.1461, 0.25, 0.4695], ["O", "4c", 0.3702, 0.25, 0.1384], ["O", "8d", 0.0242, 0.5337, 0.2819], ["O", "8d", 0.2134, 0.0489, 0.859]], "relaxed_in": "r²SCAN", "starting_structure": "a measured one from the Crystallography Open Database"}, "values": {"band_gap_by_r²SCANh_in_eV": 4.66}, "notes_on_the_results": {"notes": ["Band gap (r²SCANh): 4.66 eV, direct, at Γ. r²SCAN's own gap is 3.83 eV, and direct."]}, "run_times": {"this_calculation": ["r²SCANh single point with band energies (36 atoms, 18 k-points, bands at 6 k-points): 35 s on 16 vCPUs (AMD EPYC)."]}}